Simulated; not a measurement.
{"formula": "K2Ca6Si4O15", "space_group": "P2/c", "property": "point defect", "of": {"defect": "F on O's site", "site": ["O", "4g", 0.2935, 0.4937, 0.9867]}, "method": {"name": "HSE06 supercell at one k-point, with the atoms held where r²SCAN left them after a search in PBEsol, and corrected for its size", "program": "VASP 6.6.1, with our DFT code for the band gap and the permittivities, and pydefect 0.10.1 for the correction"}, "notes": ["Only the nearest neighbours are listed, so longer bonds may be left out.", "The remaining notes are on the crystal's structure and ground state.", "The gap in r²SCAN is typically 20 to 30% too narrow, by our tests."], "caution": "Some of these results are doubtful; see the notes after them.", "structure": {"cell": {"a": 7.381, "b": 5.544, "c": 17.156, "beta": 90.33}, "sites": [["K", "4g", 0.0265, 0.2474, 0.417], ["Ca", "2e", 0, 0.7034, 0.25], ["Ca", "2f", 0.5, 0.6505, 0.25], ["Ca", "4g", 0.2455, 0.261, 0.5909], ["Ca", "4g", 0.4898, 0.2342, 0.4194], ["Si", "4g", 0.2241, 0.2114, 0.2369], ["Si", "4g", 0.2673, 0.2492, 0.9341], ["O", "2e", 0, 0.2574, 0.25], ["O", "4g", 0.0726, 0.252, 0.8876], ["O", "4g", 0.2464, 0.072, 0.7156], ["O", "4g", 0.2751, 0.0256, 0.9979], ["O", "4g", 0.2732, 0.3903, 0.1646], ["O", "4g", 0.2935, 0.4937, 0.9867], ["O", "4g", 0.3224, 0.3141, 0.3129], ["O", "4g", 0.4473, 0.2075, 0.8806]], "relaxed_in": "r²SCAN", "starting_structure": "a calculated one from the Open Quantum Materials Database"}, "values": {"host_band_gap_eV": 6.66, "stable_charges": [1, -1], "transition_levels": [{"charges": "+1/-1", "above_valence_band_eV": 5.55, "below_conduction_band_eV": 1.11}]}, "ground_state": {"method": "r²SCAN", "program": "our DFT code", "energy_above_hull_meV_per_atom": 0, "magnetic_order": "none"}, "notes_on_the_results": {"notes": ["Charges from +1 to −1 were calculated, in a supercell of 108 atoms whose images lie 9.2 Å apart. There, at one mean-value k-point, away from Γ, VASP relaxed twelve defect structures with PBEsol, and then, with r²SCAN, the best at each charge that the defect held. A relaxation stops, often at its first step in the second functional, once it is predicted to gain under 4 meV more in the first or 8 meV in the second, and that gain is counted. One that runs out of steps may have up to 50 meV left. The size correction (after Kumagai and Oba) uses a static permittivity of 8.8 to 10.5 by axis. Of three sites it is on the one that is lowest at a charge of +1, by 0.04 and 1.30 eV in PBEsol. Its other charges were started only there, and on another site its levels may differ. Of the eight sites that O has, only three were calculated.", "VASP then ran HSE06 on three of the defect's structures and on the perfect cell, with the atoms held. Those are the states that were stable in r²SCAN or might become so, and the hybrid hasn't tested any other charge. The valence-band top is the perfect cell's highest level, moved by r²SCAN's step from its k-point to the true top, and the gap of 6.7 eV is HSE06's by our DFT code.", "As the Fermi level rises through the gap, the defect's charge goes from +1 to −1. (+1/−1) lies 5.55 eV above the valence-band top and 1.11 eV below the conduction-band bottom. It takes more than one electron at once (negative U), and there the charge 0 lies 0.33 eV higher.", "Counting from the valence-band top, the study from r²SCAN's energies, in the same gap, has (+1/−1) at 5.50 eV.", "At a charge of +1, it has 1 Si at 1.73 Å and 2 Ca at 2.45 to 2.56 Å, where O had 1 Si at 1.64 Å and 2 Ca at 2.28 to 2.39 Å. At a charge of −1, it has 3 Ca at 2.12 to 2.39 Å and 1 K at 2.76 Å, where O had 1 Si at 1.64 Å, 2 Ca at 2.28 to 2.39 Å and 1 K at 2.71 Å (of which 1 Si is now 2.84 Å away), and lies 0.4 Å off the site, and one Si atom has moved 0.8 Å away from the defect's site.", "HSE06 often makes so wide a gap too narrow, by a few tenths of an eV or, in the widest, by over 2 eV, so levels may lie further from one edge or both than is given, and one just inside the true gap may be missed."], "on_the_method": {"known_error": "Twenty donors' levels were 0.13 eV from measured ones on average, but the eight deeper than 0.1 eV were 0.3 off and the worst 1.2."}}, "run_times": {"this_property": ["Our DFT code, r²SCAN single point (54 atoms, 12 k-points): 25 s on 4 vCPUs (AMD EPYC).", "Our DFT code, HSE06 single point with band energies (54 atoms, 8 k-points, bands at 3 k-points): 7.2 min on 16 vCPUs (AMD EPYC).", "Our DFT code, r²SCAN single point with band energies (54 atoms, 24 k-points, bands at 4 k-points): 17 s on 16 vCPUs (AMD EPYC).", "Our DFT code, r²SCAN DFPT Γ-point phonons, permittivity and Born charges with their ground state (54 atoms, 12 k-points, further k-points of its own for the field's response): 3.1 min on 16 vCPUs (AMD EPYC).", "pydefect, finite-size charge corrections, 13 runs: 2 to 6 s each on 4 vCPUs, summing to 48 s.", "Its runs, timed or not, include those on the perfect crystal, and the semilocal search for the defect's structures."]}}